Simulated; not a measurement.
{"property": "capture of carriers at a defect's level", "host": "wurtzite AlN", "formula": "AlN", "space_group": "P6_3mc", "defect": "Pd on a site of Al", "symbol": "Pd_Al", "level": "(-2/-3)", "series": ["Capture at the levels of Pd_Al in wurtzite AlN", "Capture at the (-2/-3) level of Pd_Al in wurtzite AlN, alone and with a neighbouring defect", "Capture at the (-2/-3) level of defects on a site of Al in wurtzite AlN", "Capture at the (-2/-3) level of Pd on a cation's site, in several hosts"], "method": "Every value is calculated by DFT, and not measured, in our plane-wave PAW DFT code. Each is under its method's name: the screened hybrid HSE06; DD-r²SCAN, which is r²SCAN with a share of 1/ε∞ = 0.236 of unscreened exact exchange; the middle-range hybrid HISS; or plain r²SCAN, whose gap is too narrow. The cell has 160 sites, on r²SCAN's lattice, with one mean-value k-point and smooth cutoffs centred on 480 eV (HSE06 and HISS) and 510 eV (DD-r²SCAN and r²SCAN). Each charge's start came from a search of many sites, shapes and spins in r²SCAN and HSE06. HSE06 relaxed those starts. To find two states that a downhill path joins, one charge's structure is then given the other charge and relaxed. Each method relaxed both states at those spins, and followed each along the line through the minima, with closed shells kept unpolarised. Lower electronic states were searched for at both minima's structures, and not at the other points. The points take a looser SCF tolerance than the default, which moved a test's energy by under 0.2 meV. Where the carrier leaves its orbital on the defect, the difference of the two curves is extended as a straight line. Levels have Kumagai and Oba's correction (Phys. Rev. B 89, 195205), and count from that method's own band edges. The ions beyond the cell are added, as a second vibration that a point charge displaces, to the relaxation energies, Huang–Rhys factors, light, barriers and cross-sections. Cross-sections follow Alkauskas, Yan and Van de Walle (Phys. Rev. B 90, 075202), on each method's anharmonic curves. All take HSE06's electron–phonon coupling with the bands within 26 meV of the edge, uncorrected for the cell's charge, and a point charge's Sommerfeld factor at HSE06's harmonic mean mass. That analysis is by our own code. There is no spin–orbit coupling, dispersion term, vibrational entropy or narrowing of the gap by vibrations.", "lab_check": {"result": "This kind missed most of the marks that were set before it was compared with measurements. Only its levels passed. The figures are HSE06's, mostly for Si, Ge and GaN, and no gate oxide or silicon nitride was checked.", "levels": "Passed in HSE06 and DD-r²SCAN, and missed in the other two. 55 of 57 were found, and missed by 0.13 eV on average (10% of the gap), and by up to 0.67. DD-r²SCAN's missed by 0.13, HISS's by 0.18 and r²SCAN's by 0.28. Differences within a host missed by 0.14 eV, which is 90% of their mean size, though those over 0.2 eV had the right sign in 93% of pairs. The only three in oxides (Ga₂O₃ and ZnO) were all about 0.4 eV too shallow (34 to 71% of their depth). HSE06's gaps of GaN and AlN are 8% too narrow, and the other hybrids' 5 to 16% too wide. Oxides' gaps may be further off.", "relaxation_energies": "Missed. 20 were too large by 0.17 eV on average (53% of the measured mean), as an offset and not a factor, and the other hybrids' were larger still. In GaN about 0.07 eV of that comes from how the measured ones are defined. Changes within a host were good to 28%, and those over 0.1 eV had the right sign in 96% of pairs. Ten phonon energies were 37% too low, largely as they leave out the ions beyond the cell.", "light": "Missed. All 16 energies were too low, by 0.45 eV on average (17%; DD-r²SCAN's missed by 12% and HISS's by 11%) and by up to 1.3 in ZnO, though changes over 0.2 eV within a host all had the right sign. Ten widths in GaN were within 11% on average, but their order was unreliable.", "cross_sections": "Missed badly. 30 of 44 got a value. The 16 that release under three times their relaxation energy were off by a median factor of 10, and by up to 10⁵. The other 14 were off by a median factor of about 6,000, and by up to 10¹⁰ or more, nearly all too low, as were all 7 at attractive centres.", "barriers": "Missed. The cross-sections' own had a value for only 11, which missed by 0.02 eV on average, or as much as their size. Of the 16 classical barriers on the curves, 8 were under 0.1 eV, and the rest were 0.12 to 2.3 eV. So a high barrier or a small cross-section here doesn't show that the real capture is slow."}, "known_error": "A random sample, of 69 levels of 25 defects, was repeated in HSE06 in a cell about twice as large, at one k-point. In gaps over 2 eV the levels moved by 0.3% of the gap on average, the relaxation energies by 1.5% of their mean and the barriers by 5% of theirs. In narrower gaps those were 1.3%, 7% and 27%, the last mostly in a few cases. Cross-sections typically moved under twofold, but at worst by over 10⁵ (in Ge). By the later, fuller set of those repeats, about one in nine distances between the minima, and one in seven Huang–Rhys factors, moved by 10% or more. Searching 26 crossings in all coordinates changed their barriers by about 20% of their mean, and lowered 5 by over 0.1 eV. In a small cell, VASP's HSE06 repeated 172 sums of the two relaxation energies to 0.3% of their mean in the wider gaps, and to 0.5% in the narrower. In one more it ended in another electronic state, and was 55% higher. A barrier that rests on an extended curve is rough. Searching 47 defects again, with three times the random moves, found a state that was over 0.1 eV lower at 5 of their 154 stable charges (3%), all in oxides.", "definitions": "Q is the mass-weighted distance along the straight line from the higher charge's minimum (x = 0) to the lower's (x = 1). A charge's relaxation energy is its energy at the other's structure above its own minimum. Its phonon energy is from the cell's curvature along Q about that minimum, and its Huang–Rhys factor counts the phonons in its relaxation. A barrier on the curves is the least classical energy at which the two states meet, with the carrier at its band's edge. Tunnelling or a crossing off the line can make a real activation energy far lower, and a repulsive centre's field adds to it. Marcus's is (released − λ)²/4λ, for the mean relaxation energy λ, where the two are within twofold. A capture is inverted if it releases more than the final charge's relaxation energy. Light's energies are vertical ones, between the level and that band's edge. They're given where they lie in the gap and both charges keep the carrier on the defect, and don't show that it glows. A width is at half height, for a Gaussian. It takes one vibration along the line for all those in the cell, and so is narrower than they would give wherever soft and stiff ones both take part. A cross-section is for direct capture by many phonons alone, into one final structure, and is the coefficient over √(3kT/m), with the density-of-states mass. It leaves out capture through excited or hydrogen-like states, other vibrations, Auger capture and light, so a real one can be far larger. The carrier is taken to be in its band, though many oxides trap holes by themselves. A host's atom between the sites, with an empty site beside it, has sometimes just swung aside by about 1 Å, with its bonds whole. A small v is a vacancy.", "notes_with_values_in_HSE06_unless_they_name_another_method": ["Some of these results are doubtful; see the notes after them."], "band_gap_eV": {"HSE06": 5.59, "DD-r²SCAN": 6.65, "HISS": 6.62, "r²SCAN": 4.91}, "level_above_valence_band_eV": {"HSE06": 4.43, "DD-r²SCAN": 5.04, "HISS": 5.15, "r²SCAN": 3.81}, "distance_between_the_minima_u½Å": {"HSE06": 4.14, "DD-r²SCAN": 4.45, "HISS": 4.15, "r²SCAN": 4.58}, "longest_move_of_an_atom_Å": {"HSE06": 0.35, "DD-r²SCAN": 0.38, "HISS": 0.35, "r²SCAN": 0.39}, "part_of_each_relaxation_energy_from_ions_beyond_the_cell_eV": 0.2, "states": [{"charge": -2, "net_spin_μB": 1, "structure_in_HSE06": "One Pd lies on a 4-fold site of Al, with 4 N at 2.15 to 2.30 Å.", "relaxation_energy_eV": {"HSE06": 0.8, "DD-r²SCAN": 0.92, "HISS": 0.93, "r²SCAN": 0.76}, "phonon_energy_meV": {"HSE06": 20, "DD-r²SCAN": 19, "HISS": 21, "r²SCAN": 19}, "Huang_Rhys_factor": {"HSE06": 32.0, "DD-r²SCAN": 39.0, "HISS": 37.0, "r²SCAN": 32.0}}, {"charge": -3, "net_spin_μB": 0, "structure_in_HSE06": "One Pd lies 0.44 Å from a 4-fold site of Al, with 4 N at 2.20 to 2.40 Å and 1 Al at 2.60 Å. Of the host's other atoms, these have drawn together: Al–N from 3.08 to 2.16 Å.", "relaxation_energy_eV": {"HSE06": 0.85, "DD-r²SCAN": 0.9, "HISS": 0.88, "r²SCAN": 0.86}, "phonon_energy_meV": {"HSE06": 22, "DD-r²SCAN": 22, "HISS": 22, "r²SCAN": 21}, "Huang_Rhys_factor": {"HSE06": 31.0, "DD-r²SCAN": 34.0, "HISS": 32.0, "r²SCAN": 33.0}}], "electron_capture": {"reaction": "Pd_Al(-2) + e⁻ → Pd_Al(-3)", "centre": "repulsive", "energy_released_eV": {"HSE06": 1.17, "DD-r²SCAN": 1.61, "HISS": 1.47, "r²SCAN": 1.1}, "barrier_on_the_curves_eV": {"HSE06": 0.04, "r²SCAN": 0.03}, "Marcus's_barrier_eV": {"HSE06": 0.04, "DD-r²SCAN": 0.13, "HISS": 0.09, "r²SCAN": 0.03}, "emitted_light_eV": {"HSE06": 0.32, "DD-r²SCAN": 0.7, "HISS": 0.59, "r²SCAN": 0.24}, "its_width_at_0_K_eV": {"DD-r²SCAN": 0.41, "HISS": 0.42}, "absorbed_light_that_frees_the_carrier_eV": {"HSE06": 1.97, "DD-r²SCAN": 2.52, "HISS": 2.4, "r²SCAN": 1.86}, "doubts_on_the_cross_section": "In HSE06 and r²SCAN the curves cross close to the minimum at which the coupling was taken, where a coupling that is linear in the move vanishes, so the cross-section may be off tenfold or more, mostly by being too small.", "direct_multiphonon_cross_section_at_300_K_cm²": {"HSE06": 1.5e-20, "DD-r²SCAN": 8.4e-22, "HISS": 2.6e-21, "r²SCAN": 2e-20}, "its_range_among_the_hybrids_in_decades": 1.3, "in_HSE06": {"coupling_eV_per_u½Å": 0.025, "coupling_taken_at": "Pd_Al(-2)", "Sommerfeld_factor_at_300_K": 0.00012, "coefficient_at_300_K_cm³_per_s": 3.1e-13, "cross_section_cm²": {"150 K": 4.7e-22, "450 K": 8e-20}, "its_activation_energy_near_300_K_eV": 0.12}}, "hole_capture": {"reaction": "Pd_Al(-3) + h⁺ → Pd_Al(-2)", "centre": "attractive", "energy_released_eV": {"HSE06": 4.43, "DD-r²SCAN": 5.04, "HISS": 5.15, "r²SCAN": 3.81}, "barrier_rests_on_an_extended_curve_in": "HSE06, DD-r²SCAN, HISS and r²SCAN", "barrier_on_the_curves_eV": {"HSE06": "over 2.5", "DD-r²SCAN": "over 2.5", "HISS": "over 2.5", "r²SCAN": "over 2.5"}, "Marcus's_barrier_eV": {"HSE06": "over 2.5", "DD-r²SCAN": "over 2.5", "HISS": "over 2.5", "r²SCAN": "over 2.5"}, "emitted_light_eV": {"HSE06": 3.63, "DD-r²SCAN": 4.12, "HISS": 4.22, "r²SCAN": 3.05}, "absorbed_light_that_frees_the_carrier_eV": {"HSE06": 5.28, "DD-r²SCAN": 5.94, "HISS": 6.02, "r²SCAN": 4.67}, "doubts_on_the_cross_section": "In HSE06 the capture releases over three times its relaxation energy, where one vibration gives far too little, and other routes usually take over. The coupling along the line is very weak, as it is where symmetry forbids it, so other vibrations, or a band just past the edge, may carry the capture. An attractive centre often captures much faster through its hydrogen-like states.", "direct_multiphonon_cross_section_at_300_K_cm²": {"HSE06": "under 1e-24", "DD-r²SCAN": "under 1e-24", "HISS": "under 1e-24", "r²SCAN": "under 1e-24"}, "in_HSE06": {"coupling_eV_per_u½Å": 0.0031, "coupling_taken_at": "Pd_Al(-2)", "Sommerfeld_factor_at_300_K": 47.0}}, "agreement_between_methods": {"the_level_lies": {"in the gap's upper half": "HSE06, DD-r²SCAN, HISS and r²SCAN"}, "the_lower_barrier_on_the_curves_is": {"the electron's": "HSE06, DD-r²SCAN, HISS and r²SCAN"}, "the_electron's_capture_is": {"inverted": "HSE06, DD-r²SCAN, HISS and r²SCAN"}, "the_hole's_capture_is": {"inverted": "HSE06, DD-r²SCAN, HISS and r²SCAN"}, "range_of_λ_among_the_hybrids_as_percent_of_its_mean": 10}, "atoms_in_HSE06": {"orbital_that_takes_the_carrier": "By Löwdin's projections at x = 0.5 and one k-point, which can make like atoms differ, it has 68% on Pd1 (mostly d), 8% on N1 (mostly p) and 6% on N2 (mostly p), and 1% on the half of the atoms that is furthest from the defect.", "bonds_and_near_distances_that_change_most_Å_from_-2_to_-3": ["Al2–N1 2.689 → 2.161", "Al1–Pd1 2.994 → 2.599", "N3–Pd1 2.204 → 2.400", "Al2–N6 1.944 → 2.086", "N4–Pd1 2.301 → 2.401", "Al1–N5 1.925 → 1.973"], "columns": "atom | place at x = 0, in Å from the defect's middle | move to x = 1, in Å | moments at x = 0 and 1, in μB | Bader charges likewise", "nearest_atoms": ["Pd1 | 0.00 0.00 0.00 | -0.07 0.16 0.30 | 0.70 0.00 | 0.26 -0.28", "N1 | -0.07 -0.06 2.15 | 0.00 -0.06 0.33 | 0.09 0.00 | -2.26 -2.36", "N2 | -0.10 2.06 -0.76 | 0.02 -0.01 -0.07 | 0.04 0.00 | -2.30 -2.32", "N3 | 1.73 -1.13 -0.76 | -0.05 0.04 -0.01 | 0.04 0.00 | -2.31 -2.37", "N4 | -1.87 -1.10 -0.76 | 0.04 0.01 0.00 | 0.01 0.00 | -2.34 -2.37", "Al1 | -0.08 1.74 2.43 | 0.00 -0.03 -0.06 | 0.01 0.00 | 2.48 2.47", "N5 | -0.08 1.78 4.36 | 0.00 0.04 -0.01 | 0.00 0.00 | -2.49 -2.48", "Al2 | -0.08 -0.06 4.84 | 0.00 -0.01 -0.20 | 0.01 0.00 | 2.48 2.49", "N6 | -0.08 -0.06 6.78 | 0.00 -0.01 -0.06 | 0.00 0.00 | -2.48 -2.47"]}, "curves_in_HSE06": {"columns": "x | Q in u½Å | the cell's energy in eV above its own minimum, of Pd_Al(-2) | of Pd_Al(-3). Brackets mark a point that the curve leaves out, as one charge's electrons are changing their state there or before it, and a dash one that wasn't obtained.", "points": ["-1.58 | -6.56 | 2.618 | 4.424", "-1.20 | -4.98 | 1.423 | 3.069", "-0.82 | -3.41 | 0.626 | 2.042", "-0.42 | -1.76 | 0.155 | 1.249", "0.00 | 0.00 | 0.000 | 0.653", "0.25 | 1.04 | 0.049 | 0.392", "0.50 | 2.07 | 0.193 | 0.191", "0.75 | 3.11 | (0.352) | 0.053", "1.00 | 4.14 | (0.599) | 0.000", "1.42 | 5.88 | (1.365) | 0.227", "1.65 | 6.84 | (2.105) | 0.660", "1.88 | 7.79 | (3.211) | 1.473", "2.08 | 8.63 | (4.664) | 2.686"]}, "host_crystal": {"primitive_cell_Å": ["3.1071 0.0000 0.0000", "-1.5536 2.6908 0.0000", "0.0000 0.0000 4.9789"], "supercell_matrix": [[-4, 0, 0], [1, -2, 2], [2, 5, 0]], "nearest_image_Å": 12.4, "means_over_directions_in_r²SCAN": {"optical_permittivity": 4.24, "static_permittivity": 8.23, "mean_longitudinal_optical_phonon_meV": 113}, "masses_of_one_band_and_valley_in_HSE06": {"electron": {"density_of_states": 0.3, "harmonic_mean": 0.3}, "hole": {"density_of_states": 1.6, "harmonic_mean": 0.64}}}, "notes_on_the_results": {"notes_with_values_in_HSE06_unless_they_name_another_method": ["In HSE06, DD-r²SCAN, HISS and r²SCAN the carrier changes its orbital on the defect between the minima. The curves keep to one orbital, so barriers beyond that change are less sure."]}, "run_times": ["HSE06 relaxation and search for lower electronic states in our DFT code, 3 runs (160 atoms): 17 to 63 s each on one H100.", "HSE06 in our DFT code: both charges' relaxations, the points of both curves, and the searches for lower electronic states (160 atoms): 142 s on one H100.", "HSE06 relaxation of the perfect supercell, and band edges in the primitive cell, in our DFT code (160 atoms): 16 s on one H200.", "HSE06 electron–phonon couplings with the band edges in our DFT code (160 atoms): 93 s on one H100.", "DD-r²SCAN in our DFT code: both charges' relaxations, the points of both curves, and the searches for lower electronic states (160 atoms): 230 s on one H100.", "DD-r²SCAN relaxation of the perfect supercell, and band edges in the primitive cell, in our DFT code (160 atoms): 17 s on one H200.", "HISS in our DFT code: both charges' relaxations, the points of both curves, and the searches for lower electronic states (160 atoms): 259 s on one H100.", "HISS relaxation of the perfect supercell, and band edges in the primitive cell, in our DFT code (160 atoms): 34 s on one H200.", "r²SCAN in our DFT code: both charges' relaxations, the points of both curves, and the searches for lower electronic states (160 atoms): 534 s on 32 vCPUs (AMD EPYC 9755).", "r²SCAN relaxation of the perfect supercell, and band edges in the primitive cell, in our DFT code (160 atoms): 12 s on one H200."]}